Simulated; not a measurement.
{"material": "amorphous La₀.₈Mg₀.₂O₁.₄ on 4H-SiC", "family": "amorphous insulators on GaN and silicon carbide", "design": {"channel": "4H-SiC", "host": "La", "guest": "Mg", "share": 0.2, "nitrogen": 0}, "what": "one periodic stack of amorphous La₀.₈Mg₀.₂O₁.₄ and 4H-SiC(0001), with two interfaces", "formula": "La28Mg7C120H24O61Si120", "method": "Quenched from the melt with the learned potential PET-MAD, and partly relaxed in r²SCAN with the channel's inner planes held. The barriers use this stack's line-up, HSE06 edges for the channel, and dielectric-dependent PBE0 edges for the vibrating glass. The channel is two mirrored halves, whose backs are capped with hydrogen and face each other across a gap.", "check_against_measurements": {"summary": "Barriers for holes were compared with 18 photoemission values from three groups, mostly of simple oxides on GaN. A change of insulator within one group's values was 0.63 eV off, against 1.03 eV for predicting no change, but among the metal oxides alone it was hardly better than predicting no change. Barriers for electrons failed the same check (1.6 eV off, no better than no change), and oxynitrides, the interface's own dipole and the other properties are unchecked.", "properties": {"barrier for holes": {"bar": "missed, with an error in a change of 0.63 eV, where 0.5 was allowed and predicting no change gives 1.03", "least_change_taken_as_resolved": "0.65 eV"}}, "failed": {"barrier for electrons": "an error in a change of 1.63 eV, against a bar of 0.50 and 1.60 for predicting no change"}}, "known_limit": "Against 12 measured cases on GaN and SiC, ten of this method's conduction edges were within about 0.8 eV, as often high as low. MgO's was about 3 eV too low, and that of an oxide of Al and Ti 1.5 eV too high. So a change in the barrier for electrons between insulators was no better than predicting none.", "caveats": ["By our own rule, a cell is partly crystallised if its cations' strongest Bragg peak is over half a perfect crystal's. Glassy ones have 0.15 to 0.4 of it, and some lie between.", "The hybrid's gaps of these glasses can miss those of real films by about 2 eV either way. Silica's is 9.9 eV against a measured 8.9 (Afanas'ev and Stesmans, 2000), and MgO's barriers on GaN are 2.3 eV for holes and 0.1 for electrons, against a measured 1.2 and 2.8 (Supardan and colleagues, 2019)."], "quench_ps": 13.8, "partly_crystallised": false, "strongest_bragg_peak_of_the_cations": 0.282, "barriers_ev": {"electrons": -0.419, "holes": 2.473}, "r2scan_gap_at_one_k_point_ev": 2.33, "largest_force_left_ev_angstrom": 0.064, "structure_from_learned_potential": {"lattice_angstrom": [[9.228, 5.328, 0.0], [-9.228, 5.328, 0.0], [0.0, 0.0, 45.446]], "sites_fractional": [["Si", 0.0003, 0.5008, 0.6044], ["Si", 0.1685, 0.8305, 0.6034], ["Si", 0.0018, 0.0007, 0.601], ["Si", 0.1667, 0.332, 0.6036], ["Si", 0.3324, 0.6628, 0.6042], ["Si", 0.335, 0.1681, 0.6028], ["Si", 0.4984, 0.4987, 0.6006], ["Si", 0.6662, 0.8349, 0.604], ["Si", 0.5027, 0.0036, 0.6034], ["Si", 0.6663, 0.339, 0.6022], ["Si", 0.832, 0.6683, 0.6037], ["Si", 0.8345, 0.1681, 0.6041], ["C", 0.1673, 0.665, 0.5898], ["C", 0.3338, 0.0001, 0.5898], ["C", 0.1686, 0.1681, 0.5887], ["C", 0.3311, 0.4985, 0.5888], ["C", 0.499, 0.8333, 0.5902], ["C", 0.4988, 0.3324, 0.5879], ["C", 0.6666, 0.6686, 0.5893], ["C", 0.8329, 0.0009, 0.5896], ["C", 0.6691, 0.1702, 0.5897], ["C", 0.8354, 0.5034, 0.5896], ["C", 0.0012, 0.8319, 0.5893], ["C", 0.0005, 0.3338, 0.5903], ["Si", 0.1667, 0.6663, 0.548], ["Si", 0.3333, 0.9999, 0.5479], ["Si", 0.1673, 0.1674, 0.5474], ["Si", 0.3324, 0.4997, 0.5475], ["Si", 0.4996, 0.8331, 0.5482], ["Si", 0.4995, 0.3327, 0.547], ["Si", 0.667, 0.6675, 0.5477], ["Si", 0.8327, 0.0002, 0.5478], ["Si", 0.6673, 0.1672, 0.5479], ["Si", 0.8341, 0.5009, 0.5479], ["Si", 0.0001, 0.8325, 0.5477], ["Si", 0.9999, 0.3334, 0.5481], ["C", 0.1667, 0.5, 0.5339], ["C", 0.3333, 0.8333, 0.5339], ["C", 0.1667, 1.0, 0.5339], ["C", 0.3333, 0.3333, 0.5339], ["C", 0.5, 0.6667, 0.5339], ["C", 0.5, 0.1667, 0.5339], ["C", 0.6667, 0.5, 0.5339], ["C", 0.8333, 0.8333, 0.5339], ["C", 0.6667, 1.0, 0.5339], ["C", 0.8333, 0.3333, 0.5339], ["C", 0.0, 0.6667, 0.5339], ["C", 0.0, 0.1667, 0.5339], ["Si", 0.1667, 0.5, 0.4922], ["Si", 0.3333, 0.8333, 0.4922], ["Si", 0.1667, 1.0, 0.4922], ["Si", 0.3333, 0.3333, 0.4922], ["Si", 0.5, 0.6667, 0.4922], ["Si", 0.5, 0.1667, 0.4922], ["Si", 0.6667, 0.5, 0.4922], ["Si", 0.8333, 0.8333, 0.4922], ["Si", 0.6667, 1.0, 0.4922], ["Si", 0.8333, 0.3333, 0.4922], ["Si", 0.0, 0.6667, 0.4922], ["Si", 0.0, 0.1667, 0.4922], ["C", 0.1667, 0.6667, 0.4783], ["C", 0.3333, 0.0, 0.4783], ["C", 0.1667, 0.1667, 0.4783], ["C", 0.3333, 0.5, 0.4783], ["C", 0.5, 0.8333, 0.4783], ["C", 0.5, 0.3333, 0.4783], ["C", 0.6667, 0.6667, 0.4783], ["C", 0.8333, 0.0, 0.4783], ["C", 0.6667, 0.1667, 0.4783], ["C", 0.8333, 0.5, 0.4783], ["C", 0.0, 0.8333, 0.4783], ["C", 0.0, 0.3333, 0.4783], ["Si", 0.1667, 0.6667, 0.4368], ["Si", 0.3333, 0.0, 0.4368], ["Si", 0.1667, 0.1667, 0.4368], ["Si", 0.3333, 0.5, 0.4368], ["Si", 0.5, 0.8333, 0.4368], ["Si", 0.5, 0.3333, 0.4368], ["Si", 0.6667, 0.6667, 0.4368], ["Si", 0.8333, 0.0, 0.4368], ["Si", 0.6667, 0.1667, 0.4368], ["Si", 0.8333, 0.5, 0.4368], ["Si", 0.0, 0.8333, 0.4368], ["Si", 0.0, 0.3333, 0.4368], ["C", 1.0, 0.5, 0.4231], ["C", 0.1667, 0.8333, 0.4231], ["C", 0.0, 0.0, 0.4231], ["C", 0.1667, 0.3333, 0.4231], ["C", 0.3333, 0.6667, 0.4231], ["C", 0.3333, 0.1667, 0.4231], ["C", 0.5, 0.5, 0.4231], ["C", 0.6667, 0.8333, 0.4231], ["C", 0.5, 1.0, 0.4231], ["C", 0.6667, 0.3333, 0.4231], ["C", 0.8333, 0.6667, 0.4231], ["C", 0.8333, 0.1667, 0.4231], ["Si", 1.0, 0.5, 0.3814], ["Si", 0.1667, 0.8333, 0.3814], ["Si", 0.0, 0.0, 0.3814], ["Si", 0.1667, 0.3333, 0.3814], ["Si", 0.3333, 0.6667, 0.3814], ["Si", 0.3333, 0.1667, 0.3814], ["Si", 0.5, 0.5, 0.3814], ["Si", 0.6667, 0.8333, 0.3814], ["Si", 0.5, 1.0, 0.3814], ["Si", 0.6667, 0.3333, 0.3814], ["Si", 0.8333, 0.6667, 0.3814], ["Si", 0.8333, 0.1667, 0.3814], ["C", 0.1667, 0.6667, 0.3675], ["C", 0.3333, 0.0, 0.3675], ["C", 0.1667, 0.1667, 0.3675], ["C", 0.3333, 0.5, 0.3675], ["C", 0.5, 0.8333, 0.3675], ["C", 0.5, 0.3333, 0.3675], ["C", 0.6667, 0.6667, 0.3675], ["C", 0.8333, 0.0, 0.3675], ["C", 0.6667, 0.1667, 0.3675], ["C", 0.8333, 0.5, 0.3675], ["C", 0.0, 0.8333, 0.3675], ["C", 0.0, 0.3333, 0.3675], ["H", 0.1667, 0.6667, 0.344], ["H", 0.3333, 0.0, 0.344], ["H", 0.1667, 0.1667, 0.344], ["H", 0.3333, 0.5, 0.344], ["H", 0.5, 0.8333, 0.344], ["H", 0.5, 0.3333, 0.344], ["H", 0.6667, 0.6667, 0.344], ["H", 0.8333, 0.0, 0.344], ["H", 0.6667, 0.1667, 0.344], ["H", 0.8333, 0.5, 0.344], ["H", 0.0, 0.8333, 0.344], ["H", 0.0, 0.3333, 0.344], ["Si", 0.0006, 0.5016, 0.9973], ["Si", 0.171, 0.8357, 0.9992], ["Si", 0.9954, 0.9916, 0.0021], ["Si", 0.1709, 0.3409, 0.0003], ["Si", 0.3319, 0.6657, 0.0009], ["Si", 0.3352, 0.1693, 0.9985], ["Si", 0.4994, 0.5007, 0.9996], ["Si", 0.6641, 0.8327, 0.0014], ["Si", 0.5034, 0.004, 0.0008], ["Si", 0.668, 0.3325, 0.9993], ["Si", 0.8299, 0.6636, 0.9993], ["Si", 0.839, 0.1649, 0.9997], ["C", 0.1654, 0.6665, 0.0131], ["C", 0.3352, 0.0034, 0.0134], ["C", 0.1654, 0.1664, 0.0123], ["C", 0.3358, 0.5023, 0.0148], ["C", 0.4986, 0.8343, 0.0143], ["C", 0.5008, 0.3336, 0.0132], ["C", 0.6666, 0.6665, 0.0138], ["C", 0.8323, 0.9976, 0.0149], ["C", 0.6716, 0.1681, 0.0135], ["C", 0.8341, 0.4999, 0.0126], ["C", 0.0003, 0.828, 0.0139], ["C", 0.0016, 0.3364, 0.0131], ["Si", 0.1658, 0.6662, 0.055], ["Si", 0.3335, 0.0008, 0.0552], ["Si", 0.1668, 0.1669, 0.0549], ["Si", 0.3338, 0.5004, 0.0558], ["Si", 0.4996, 0.8335, 0.0557], ["Si", 0.5001, 0.3331, 0.055], ["Si", 0.6667, 0.6664, 0.0554], ["Si", 0.833, 0.9998, 0.0559], ["Si", 0.6677, 0.1672, 0.0552], ["Si", 0.8338, 0.5001, 0.0548], ["Si", 0.9999, 0.8317, 0.0555], ["Si", 0.0002, 0.3344, 0.055], ["C", 0.1667, 0.5, 0.0691], ["C", 0.3333, 0.8333, 0.0691], ["C", 0.1667, 1.0, 0.0691], ["C", 0.3333, 0.3333, 0.0691], ["C", 0.5, 0.6667, 0.0691], ["C", 0.5, 0.1667, 0.0691], ["C", 0.6667, 0.5, 0.0691], ["C", 0.8333, 0.8333, 0.0691], ["C", 0.6667, 1.0, 0.0691], ["C", 0.8333, 0.3333, 0.0691], ["C", 0.0, 0.6667, 0.0691], ["C", 0.0, 0.1667, 0.0691], ["Si", 0.1667, 0.5, 0.1108], ["Si", 0.3333, 0.8333, 0.1108], ["Si", 0.1667, 1.0, 0.1108], ["Si", 0.3333, 0.3333, 0.1108], ["Si", 0.5, 0.6667, 0.1108], ["Si", 0.5, 0.1667, 0.1108], ["Si", 0.6667, 0.5, 0.1108], ["Si", 0.8333, 0.8333, 0.1108], ["Si", 0.6667, 1.0, 0.1108], ["Si", 0.8333, 0.3333, 0.1108], ["Si", 0.0, 0.6667, 0.1108], ["Si", 0.0, 0.1667, 0.1108], ["C", 0.1667, 0.6667, 0.1247], ["C", 0.3333, 0.0, 0.1247], ["C", 0.1667, 0.1667, 0.1247], ["C", 0.3333, 0.5, 0.1247], ["C", 0.5, 0.8333, 0.1247], ["C", 0.5, 0.3333, 0.1247], ["C", 0.6667, 0.6667, 0.1247], ["C", 0.8333, 0.0, 0.1247], ["C", 0.6667, 0.1667, 0.1247], ["C", 0.8333, 0.5, 0.1247], ["C", 0.0, 0.8333, 0.1247], ["C", 0.0, 0.3333, 0.1247], ["Si", 0.1667, 0.6667, 0.1662], ["Si", 0.3333, 0.0, 0.1662], ["Si", 0.1667, 0.1667, 0.1662], ["Si", 0.3333, 0.5, 0.1662], ["Si", 0.5, 0.8333, 0.1662], ["Si", 0.5, 0.3333, 0.1662], ["Si", 0.6667, 0.6667, 0.1662], ["Si", 0.8333, 0.0, 0.1662], ["Si", 0.6667, 0.1667, 0.1662], ["Si", 0.8333, 0.5, 0.1662], ["Si", 0.0, 0.8333, 0.1662], ["Si", 0.0, 0.3333, 0.1662], ["C", 1.0, 0.5, 0.1799], ["C", 0.1667, 0.8333, 0.1799], ["C", 0.0, 0.0, 0.1799], ["C", 0.1667, 0.3333, 0.1799], ["C", 0.3333, 0.6667, 0.1799], ["C", 0.3333, 0.1667, 0.1799], ["C", 0.5, 0.5, 0.1799], ["C", 0.6667, 0.8333, 0.1799], ["C", 0.5, 1.0, 0.1799], ["C", 0.6667, 0.3333, 0.1799], ["C", 0.8333, 0.6667, 0.1799], ["C", 0.8333, 0.1667, 0.1799], ["Si", 1.0, 0.5, 0.2216], ["Si", 0.1667, 0.8333, 0.2216], ["Si", 0.0, 0.0, 0.2216], ["Si", 0.1667, 0.3333, 0.2216], ["Si", 0.3333, 0.6667, 0.2216], ["Si", 0.3333, 0.1667, 0.2216], ["Si", 0.5, 0.5, 0.2216], ["Si", 0.6667, 0.8333, 0.2216], ["Si", 0.5, 1.0, 0.2216], ["Si", 0.6667, 0.3333, 0.2216], ["Si", 0.8333, 0.6667, 0.2216], ["Si", 0.8333, 0.1667, 0.2216], ["C", 0.1667, 0.6667, 0.2355], ["C", 0.3333, 0.0, 0.2355], ["C", 0.1667, 0.1667, 0.2355], ["C", 0.3333, 0.5, 0.2355], ["C", 0.5, 0.8333, 0.2355], ["C", 0.5, 0.3333, 0.2355], ["C", 0.6667, 0.6667, 0.2355], ["C", 0.8333, 0.0, 0.2355], ["C", 0.6667, 0.1667, 0.2355], ["C", 0.8333, 0.5, 0.2355], ["C", 0.0, 0.8333, 0.2355], ["C", 0.0, 0.3333, 0.2355], ["H", 0.1667, 0.6667, 0.259], ["H", 0.3333, 0.0, 0.259], ["H", 0.1667, 0.1667, 0.259], ["H", 0.3333, 0.5, 0.259], ["H", 0.5, 0.8333, 0.259], ["H", 0.5, 0.3333, 0.259], ["H", 0.6667, 0.6667, 0.259], ["H", 0.8333, 0.0, 0.259], ["H", 0.6667, 0.1667, 0.259], ["H", 0.8333, 0.5, 0.259], ["H", 0.0, 0.8333, 0.259], ["H", 0.0, 0.3333, 0.259], ["O", 0.8812, 0.4248, 0.698], ["O", 0.8305, 0.5011, 0.9047], ["La", 0.5892, 0.0304, 0.7462], ["O", 0.8556, 0.1588, 0.9641], ["O", 0.7224, 0.6095, 0.7764], ["La", 0.2463, 0.6666, 0.76], ["O", 0.3339, 0.6691, 0.965], ["O", 0.3308, 0.1693, 0.6395], ["O", 0.544, 0.7878, 0.7645], ["La", 0.3965, 0.145, 0.8], ["La", 0.1918, 0.9647, 0.7337], ["O", 0.9907, 0.9504, 0.7618], ["O", 0.422, 0.8019, 0.9079], ["O", 0.6596, 0.3528, 0.6378], ["O", 0.8453, 0.2941, 0.8624], ["O", 0.4907, 0.4878, 0.6362], ["La", 0.7633, 0.7983, 0.7433], ["O", 0.8317, 0.8189, 0.8311], ["La", 0.8837, 0.022, 0.6742], ["O", 0.4928, 0.0553, 0.7025], ["O", 0.0473, 0.7127, 0.7542], ["O", 0.0115, 0.0034, 0.6367], ["O", 0.5086, 0.0056, 0.9647], ["O", 0.0463, 0.2983, 0.9101], ["Mg", 0.3413, 0.3366, 0.6587], ["O", 0.3625, 0.9475, 0.7657], ["O", 0.2008, 0.949, 0.8281], ["O", 0.8823, 0.5425, 0.8252], ["La", 0.8218, 0.2879, 0.9283], ["O", 0.283, 0.193, 0.7539], ["O", 0.6673, 0.8383, 0.6404], ["O", 0.9783, 0.4046, 0.7693], ["Mg", 0.0326, 0.3133, 0.8689], ["O", 0.3338, 0.1718, 0.9619], ["La", 0.2667, 0.528, 0.9229], ["O", 0.5916, 0.2648, 0.832], ["O", 0.8436, 0.8553, 0.9042], ["O", 0.5116, 0.0157, 0.6393], ["La", 0.284, 0.7868, 0.8543], ["La", 0.1179, 0.4422, 0.6793], ["O", 0.2133, 0.6785, 0.7016], ["La", 0.1076, 0.1553, 0.9376], ["La", 0.6567, 0.8724, 0.8107], ["O", 0.7637, 0.6268, 0.7101], ["La", 0.4435, 0.4292, 0.7485], ["O", 0.1554, 0.5314, 0.8679], ["O", 0.5734, 0.9647, 0.8492], ["O", 0.1712, 0.8299, 0.64], ["O", 0.664, 0.8698, 0.7024], ["La", 0.9783, 0.666, 0.6758], ["O", 0.001, 0.2128, 0.708], ["La", 0.045, 0.9743, 0.8635], ["O", 0.2606, 0.4521, 0.7663], ["Mg", 0.1702, 0.997, 0.6552], ["O", 0.0728, 0.7507, 0.8774], ["Mg", 0.4958, 0.8347, 0.9488], ["Mg", 0.8081, 0.8295, 0.9458], ["O", 0.0015, 0.5031, 0.6406], ["O", 0.6568, 0.8328, 0.9651], ["O", 0.3286, 0.652, 0.6403], ["O", 0.6713, 0.3316, 0.9633], ["La", 0.0404, 0.2133, 0.7577], ["O", 0.4814, 0.5531, 0.902], ["O", 0.3909, 0.446, 0.6961], ["La", 0.6105, 0.7792, 0.8827], ["O", 0.0585, 0.9245, 0.6912], ["O", 0.4341, 0.3839, 0.8022], ["O", 0.1804, 0.8439, 0.9631], ["O", 0.8184, 0.6631, 0.9623], ["O", 0.1706, 0.3282, 0.6402], ["La", 0.8324, 0.4806, 0.7446], ["O", 0.639, 0.2591, 0.7684], ["La", 0.6483, 0.5209, 0.8263], ["Mg", 0.9465, 0.5269, 0.8666], ["O", 0.7945, 0.0829, 0.78], ["O", 0.4967, 0.5015, 0.964], ["O", 0.1866, 0.3609, 0.9647], ["O", 0.2499, 0.6733, 0.8101], ["La", 0.0063, 0.7026, 0.9282], ["O", 0.1999, 0.0618, 0.9025], ["O", 0.5773, 0.1971, 0.9041], ["O", 0.836, 0.1683, 0.6409], ["La", 0.4269, 0.8369, 0.6744], ["O", 0.999, 0.5065, 0.9606], ["O", 0.1069, 0.23, 0.841], ["La", 0.6193, 0.6391, 0.6721], ["La", 0.2772, 0.4646, 0.8219], ["La", 0.5925, 0.4359, 0.9273], ["O", 0.8253, 0.6714, 0.6401], ["La", 0.9953, 0.7716, 0.8005], ["O", 0.9777, 0.9643, 0.9664], ["Mg", 0.6308, 0.1677, 0.8647], ["La", 0.686, 0.2273, 0.6709], ["O", 0.5135, 0.6483, 0.8383], ["La", 0.8148, 0.2954, 0.8084], ["La", 0.371, 0.0269, 0.927]]}, "structure_after_r2scan": {"lattice_angstrom": [[9.228, 5.328, 0.0], [-9.228, 5.328, 0.0], [0.0, 0.0, 45.446]], "sites_fractional": [["Si", 0.0002, 0.5005, 0.6041], ["Si", 0.1682, 0.8296, 0.6032], ["Si", 0.0016, 0.0003, 0.601], ["Si", 0.1662, 0.3314, 0.6033], ["Si", 0.332, 0.6617, 0.6039], ["Si", 0.3347, 0.1674, 0.6027], ["Si", 0.4979, 0.4978, 0.6005], ["Si", 0.6656, 0.8345, 0.6038], ["Si", 0.5016, 0.0028, 0.6031], ["Si", 0.6661, 0.339, 0.6022], ["Si", 0.8314, 0.6681, 0.6035], ["Si", 0.8344, 0.1682, 0.6042], ["C", 0.1671, 0.6645, 0.5897], ["C", 0.3332, 0.9995, 0.5896], ["C", 0.1683, 0.1676, 0.5886], ["C", 0.331, 0.4979, 0.5886], ["C", 0.4986, 0.833, 0.5901], ["C", 0.4988, 0.332, 0.5879], ["C", 0.6659, 0.668, 0.5892], ["C", 0.8329, 0.0008, 0.5897], ["C", 0.6687, 0.1699, 0.5899], ["C", 0.8351, 0.5031, 0.5896], ["C", 0.0009, 0.8317, 0.5893], ["C", 0.0002, 0.3336, 0.5903], ["Si", 0.1667, 0.6662, 0.548], ["Si", 0.3331, 0.9998, 0.5478], ["Si", 0.1674, 0.1673, 0.5474], ["Si", 0.3323, 0.4995, 0.5474], ["Si", 0.4995, 0.8329, 0.5481], ["Si", 0.4994, 0.3324, 0.547], ["Si", 0.6668, 0.6672, 0.5476], ["Si", 0.8328, 0.0002, 0.5478], ["Si", 0.6673, 0.1673, 0.548], ["Si", 0.834, 0.5008, 0.5479], ["Si", 0.0001, 0.8324, 0.5477], ["Si", 1.0, 0.3333, 0.5481], ["C", 0.1667, 0.5, 0.5339], ["C", 0.3333, 0.8333, 0.5339], ["C", 0.1667, 1.0, 0.5339], ["C", 0.3333, 0.3333, 0.5339], ["C", 0.5, 0.6667, 0.5339], ["C", 0.5, 0.1667, 0.5339], ["C", 0.6667, 0.5, 0.5339], ["C", 0.8333, 0.8333, 0.5339], ["C", 0.6667, 1.0, 0.5339], ["C", 0.8333, 0.3333, 0.5339], ["C", 0.0, 0.6667, 0.5339], ["C", 0.0, 0.1667, 0.5339], ["Si", 0.1667, 0.5, 0.4922], ["Si", 0.3333, 0.8333, 0.4922], ["Si", 0.1667, 1.0, 0.4922], ["Si", 0.3333, 0.3333, 0.4922], ["Si", 0.5, 0.6667, 0.4922], ["Si", 0.5, 0.1667, 0.4922], ["Si", 0.6667, 0.5, 0.4922], ["Si", 0.8333, 0.8333, 0.4922], ["Si", 0.6667, 1.0, 0.4922], ["Si", 0.8333, 0.3333, 0.4922], ["Si", 0.0, 0.6667, 0.4922], ["Si", 0.0, 0.1667, 0.4922], ["C", 0.1667, 0.6667, 0.4783], ["C", 0.3333, 0.0, 0.4783], ["C", 0.1667, 0.1667, 0.4783], ["C", 0.3333, 0.5, 0.4783], ["C", 0.5, 0.8333, 0.4783], ["C", 0.5, 0.3333, 0.4783], ["C", 0.6667, 0.6667, 0.4783], ["C", 0.8333, 0.0, 0.4783], ["C", 0.6667, 0.1667, 0.4783], ["C", 0.8333, 0.5, 0.4783], ["C", 0.0, 0.8333, 0.4783], ["C", 0.0, 0.3333, 0.4783], ["Si", 0.1667, 0.6667, 0.4368], ["Si", 0.3333, 0.0, 0.4368], ["Si", 0.1667, 0.1667, 0.4368], ["Si", 0.3333, 0.5, 0.4368], ["Si", 0.5, 0.8333, 0.4368], ["Si", 0.5, 0.3333, 0.4368], ["Si", 0.6667, 0.6667, 0.4368], ["Si", 0.8333, 0.0, 0.4368], ["Si", 0.6667, 0.1667, 0.4368], ["Si", 0.8333, 0.5, 0.4368], ["Si", 0.0, 0.8333, 0.4368], ["Si", 0.0, 0.3333, 0.4368], ["C", 1.0, 0.5, 0.4231], ["C", 0.1667, 0.8333, 0.4231], ["C", 0.0, 0.0, 0.4231], ["C", 0.1667, 0.3333, 0.4231], ["C", 0.3333, 0.6667, 0.4231], ["C", 0.3333, 0.1667, 0.4231], ["C", 0.5, 0.5, 0.4231], ["C", 0.6667, 0.8333, 0.4231], ["C", 0.5, 1.0, 0.4231], ["C", 0.6667, 0.3333, 0.4231], ["C", 0.8333, 0.6667, 0.4231], ["C", 0.8333, 0.1667, 0.4231], ["Si", 1.0, 0.5, 0.3814], ["Si", 0.1667, 0.8333, 0.3814], ["Si", 0.0, 0.0, 0.3814], ["Si", 0.1667, 0.3333, 0.3814], ["Si", 0.3333, 0.6667, 0.3814], ["Si", 0.3333, 0.1667, 0.3814], ["Si", 0.5, 0.5, 0.3814], ["Si", 0.6667, 0.8333, 0.3814], ["Si", 0.5, 1.0, 0.3814], ["Si", 0.6667, 0.3333, 0.3814], ["Si", 0.8333, 0.6667, 0.3814], ["Si", 0.8333, 0.1667, 0.3814], ["C", 0.1667, 0.6667, 0.3675], ["C", 0.3333, 0.0, 0.3675], ["C", 0.1667, 0.1667, 0.3675], ["C", 0.3333, 0.5, 0.3675], ["C", 0.5, 0.8333, 0.3675], ["C", 0.5, 0.3333, 0.3675], ["C", 0.6667, 0.6667, 0.3675], ["C", 0.8333, 0.0, 0.3675], ["C", 0.6667, 0.1667, 0.3675], ["C", 0.8333, 0.5, 0.3675], ["C", 0.0, 0.8333, 0.3675], ["C", 0.0, 0.3333, 0.3675], ["H", 0.1667, 0.6667, 0.344], ["H", 0.3333, 0.0, 0.344], ["H", 0.1667, 0.1667, 0.344], ["H", 0.3333, 0.5, 0.344], ["H", 0.5, 0.8333, 0.344], ["H", 0.5, 0.3333, 0.344], ["H", 0.6667, 0.6667, 0.344], ["H", 0.8333, 0.0, 0.344], ["H", 0.6667, 0.1667, 0.344], ["H", 0.8333, 0.5, 0.344], ["H", 0.0, 0.8333, 0.344], ["H", 0.0, 0.3333, 0.344], ["Si", 0.9997, 0.5003, 0.9977], ["Si", 0.1698, 0.8349, 0.9995], ["Si", 0.9943, 0.9907, 0.0022], ["Si", 0.1697, 0.3396, 0.0005], ["Si", 0.3305, 0.6647, 0.0011], ["Si", 0.3344, 0.1689, 0.9984], ["Si", 0.4982, 0.5004, 0.9996], ["Si", 0.6633, 0.8324, 0.0014], ["Si", 0.5023, 0.0035, 0.0008], ["Si", 0.6677, 0.3319, 0.9997], ["Si", 0.8289, 0.663, 0.9996], ["Si", 0.8376, 0.1637, 0.9998], ["C", 0.1646, 0.6658, 0.0133], ["C", 0.3343, 0.0029, 0.0133], ["C", 0.1647, 0.1656, 0.0123], ["C", 0.3347, 0.5014, 0.0148], ["C", 0.4977, 0.8337, 0.0143], ["C", 0.5002, 0.3333, 0.0131], ["C", 0.6656, 0.6662, 0.0139], ["C", 0.8316, 0.997, 0.0149], ["C", 0.6705, 0.1672, 0.0136], ["C", 0.8334, 0.4995, 0.0129], ["C", 0.9996, 0.8276, 0.014], ["C", 0.0007, 0.3352, 0.0132], ["Si", 0.1656, 0.6661, 0.055], ["Si", 0.3334, 0.0007, 0.0551], ["Si", 0.1665, 0.1666, 0.0549], ["Si", 0.3336, 0.5003, 0.0557], ["Si", 0.4994, 0.8333, 0.0556], ["Si", 0.4998, 0.333, 0.0549], ["Si", 0.6665, 0.6663, 0.0554], ["Si", 0.8327, 0.9995, 0.0559], ["Si", 0.6675, 0.1669, 0.0552], ["Si", 0.8337, 0.5001, 0.0549], ["Si", 0.9997, 0.8314, 0.0555], ["Si", 0.9999, 0.3342, 0.055], ["C", 0.1667, 0.5, 0.0691], ["C", 0.3333, 0.8333, 0.0691], ["C", 0.1667, 1.0, 0.0691], ["C", 0.3333, 0.3333, 0.0691], ["C", 0.5, 0.6667, 0.0691], ["C", 0.5, 0.1667, 0.0691], ["C", 0.6667, 0.5, 0.0691], ["C", 0.8333, 0.8333, 0.0691], ["C", 0.6667, 1.0, 0.0691], ["C", 0.8333, 0.3333, 0.0691], ["C", 0.0, 0.6667, 0.0691], ["C", 0.0, 0.1667, 0.0691], ["Si", 0.1667, 0.5, 0.1108], ["Si", 0.3333, 0.8333, 0.1108], ["Si", 0.1667, 1.0, 0.1108], ["Si", 0.3333, 0.3333, 0.1108], ["Si", 0.5, 0.6667, 0.1108], ["Si", 0.5, 0.1667, 0.1108], ["Si", 0.6667, 0.5, 0.1108], ["Si", 0.8333, 0.8333, 0.1108], ["Si", 0.6667, 1.0, 0.1108], ["Si", 0.8333, 0.3333, 0.1108], ["Si", 0.0, 0.6667, 0.1108], ["Si", 0.0, 0.1667, 0.1108], ["C", 0.1667, 0.6667, 0.1247], ["C", 0.3333, 0.0, 0.1247], ["C", 0.1667, 0.1667, 0.1247], ["C", 0.3333, 0.5, 0.1247], ["C", 0.5, 0.8333, 0.1247], ["C", 0.5, 0.3333, 0.1247], ["C", 0.6667, 0.6667, 0.1247], ["C", 0.8333, 0.0, 0.1247], ["C", 0.6667, 0.1667, 0.1247], ["C", 0.8333, 0.5, 0.1247], ["C", 0.0, 0.8333, 0.1247], ["C", 0.0, 0.3333, 0.1247], ["Si", 0.1667, 0.6667, 0.1662], ["Si", 0.3333, 0.0, 0.1662], ["Si", 0.1667, 0.1667, 0.1662], ["Si", 0.3333, 0.5, 0.1662], ["Si", 0.5, 0.8333, 0.1662], ["Si", 0.5, 0.3333, 0.1662], ["Si", 0.6667, 0.6667, 0.1662], ["Si", 0.8333, 0.0, 0.1662], ["Si", 0.6667, 0.1667, 0.1662], ["Si", 0.8333, 0.5, 0.1662], ["Si", 0.0, 0.8333, 0.1662], ["Si", 0.0, 0.3333, 0.1662], ["C", 1.0, 0.5, 0.1799], ["C", 0.1667, 0.8333, 0.1799], ["C", 0.0, 0.0, 0.1799], ["C", 0.1667, 0.3333, 0.1799], ["C", 0.3333, 0.6667, 0.1799], ["C", 0.3333, 0.1667, 0.1799], ["C", 0.5, 0.5, 0.1799], ["C", 0.6667, 0.8333, 0.1799], ["C", 0.5, 1.0, 0.1799], ["C", 0.6667, 0.3333, 0.1799], ["C", 0.8333, 0.6667, 0.1799], ["C", 0.8333, 0.1667, 0.1799], ["Si", 1.0, 0.5, 0.2216], ["Si", 0.1667, 0.8333, 0.2216], ["Si", 0.0, 0.0, 0.2216], ["Si", 0.1667, 0.3333, 0.2216], ["Si", 0.3333, 0.6667, 0.2216], ["Si", 0.3333, 0.1667, 0.2216], ["Si", 0.5, 0.5, 0.2216], ["Si", 0.6667, 0.8333, 0.2216], ["Si", 0.5, 1.0, 0.2216], ["Si", 0.6667, 0.3333, 0.2216], ["Si", 0.8333, 0.6667, 0.2216], ["Si", 0.8333, 0.1667, 0.2216], ["C", 0.1667, 0.6667, 0.2355], ["C", 0.3333, 0.0, 0.2355], ["C", 0.1667, 0.1667, 0.2355], ["C", 0.3333, 0.5, 0.2355], ["C", 0.5, 0.8333, 0.2355], ["C", 0.5, 0.3333, 0.2355], ["C", 0.6667, 0.6667, 0.2355], ["C", 0.8333, 0.0, 0.2355], ["C", 0.6667, 0.1667, 0.2355], ["C", 0.8333, 0.5, 0.2355], ["C", 0.0, 0.8333, 0.2355], ["C", 0.0, 0.3333, 0.2355], ["H", 0.1667, 0.6667, 0.259], ["H", 0.3333, 0.0, 0.259], ["H", 0.1667, 0.1667, 0.259], ["H", 0.3333, 0.5, 0.259], ["H", 0.5, 0.8333, 0.259], ["H", 0.5, 0.3333, 0.259], ["H", 0.6667, 0.6667, 0.259], ["H", 0.8333, 0.0, 0.259], ["H", 0.6667, 0.1667, 0.259], ["H", 0.8333, 0.5, 0.259], ["H", 0.0, 0.8333, 0.259], ["H", 0.0, 0.3333, 0.259], ["O", 0.8751, 0.419, 0.6981], ["O", 0.8255, 0.4976, 0.9046], ["La", 0.5873, 0.0284, 0.7453], ["O", 0.8531, 0.1563, 0.9642], ["O", 0.7202, 0.6068, 0.7762], ["La", 0.2472, 0.6631, 0.7601], ["O", 0.3315, 0.6678, 0.9651], ["O", 0.3308, 0.1677, 0.6394], ["O", 0.5357, 0.7796, 0.7631], ["La", 0.3939, 0.1402, 0.8], ["La", 0.1905, 0.9592, 0.7333], ["O", 0.9863, 0.9476, 0.7616], ["O", 0.4209, 0.7977, 0.9079], ["O", 0.6604, 0.3542, 0.6379], ["O", 0.8423, 0.2917, 0.8622], ["O", 0.4891, 0.4858, 0.636], ["La", 0.7584, 0.7947, 0.743], ["O", 0.8239, 0.8156, 0.8314], ["La", 0.8813, 0.0185, 0.6733], ["O", 0.482, 0.0486, 0.7023], ["O", 0.0474, 0.7106, 0.7548], ["O", 0.0129, 0.003, 0.6367], ["O", 0.5058, 0.0041, 0.9645], ["O", 0.0447, 0.2986, 0.9104], ["Mg", 0.3401, 0.3345, 0.6583], ["O", 0.3636, 0.9435, 0.7658], ["O", 0.1965, 0.9462, 0.8279], ["O", 0.882, 0.5437, 0.8251], ["La", 0.82, 0.2861, 0.929], ["O", 0.282, 0.1871, 0.7539], ["O", 0.6665, 0.8381, 0.6402], ["O", 0.9756, 0.3991, 0.7702], ["Mg", 0.0294, 0.3115, 0.8691], ["O", 0.3334, 0.1719, 0.9617], ["La", 0.2705, 0.5244, 0.9241], ["O", 0.5876, 0.2582, 0.8319], ["O", 0.8457, 0.8668, 0.9044], ["O", 0.5087, 0.0134, 0.6392], ["La", 0.2818, 0.7816, 0.8547], ["La", 0.1118, 0.4347, 0.6788], ["O", 0.2077, 0.6708, 0.7014], ["La", 0.1014, 0.1514, 0.9378], ["La", 0.6409, 0.8611, 0.8102], ["O", 0.7589, 0.624, 0.7098], ["La", 0.4403, 0.4244, 0.7481], ["O", 0.1531, 0.5283, 0.8669], ["O", 0.5682, 0.9587, 0.849], ["O", 0.1717, 0.8277, 0.6399], ["O", 0.6631, 0.8706, 0.702], ["La", 0.9732, 0.6609, 0.6751], ["O", 0.9953, 0.2063, 0.7085], ["La", 0.0438, 0.9753, 0.8641], ["O", 0.2567, 0.4458, 0.766], ["Mg", 0.1709, 0.9947, 0.655], ["O", 0.0752, 0.7512, 0.8788], ["Mg", 0.494, 0.8333, 0.949], ["Mg", 0.8059, 0.8276, 0.9459], ["O", 0.0016, 0.5029, 0.6404], ["O", 0.6554, 0.8324, 0.9652], ["O", 0.3292, 0.6492, 0.64], ["O", 0.6725, 0.3305, 0.9637], ["La", 0.0368, 0.207, 0.7578], ["O", 0.4843, 0.5505, 0.902], ["O", 0.39, 0.4427, 0.6959], ["La", 0.6104, 0.7761, 0.8827], ["O", 0.0594, 0.9207, 0.691], ["O", 0.4303, 0.3779, 0.8022], ["O", 0.1776, 0.8424, 0.9632], ["O", 0.8163, 0.6613, 0.9625], ["O", 0.1691, 0.3262, 0.64], ["La", 0.8332, 0.4786, 0.7447], ["O", 0.6383, 0.2567, 0.7678], ["La", 0.6456, 0.5164, 0.8259], ["Mg", 0.9434, 0.5253, 0.8666], ["O", 0.7859, 0.075, 0.7806], ["O", 0.4944, 0.5018, 0.9639], ["O", 0.1849, 0.3577, 0.9647], ["O", 0.2641, 0.6742, 0.8102], ["La", 0.0018, 0.6946, 0.9294], ["O", 0.203, 0.0718, 0.9017], ["O", 0.5746, 0.1895, 0.9047], ["O", 0.8356, 0.169, 0.6411], ["La", 0.4186, 0.8321, 0.6735], ["O", 0.9971, 0.5038, 0.9609], ["O", 0.0993, 0.2257, 0.8407], ["La", 0.6156, 0.6382, 0.6714], ["La", 0.2736, 0.4583, 0.8221], ["La", 0.5868, 0.4279, 0.9284], ["O", 0.8247, 0.6731, 0.6399], ["La", 0.9904, 0.773, 0.8004], ["O", 0.9757, 0.9615, 0.9665], ["Mg", 0.6275, 0.1628, 0.8651], ["La", 0.6776, 0.2212, 0.6702], ["O", 0.5092, 0.6391, 0.8388], ["La", 0.8113, 0.2889, 0.8086], ["La", 0.3646, 0.0224, 0.9273]]}, "definitions": "The barrier for holes is the channel's valence edge less the insulator's, and that for electrons is the insulator's conduction edge less the channel's. By our own rule, the glass's valence edge passes over one filled level for every 20 anions, which in oxides usually puts it 0.2 to 0.7 eV under the highest, and with nitrogen can put it further. Its conduction edge passes over up to as many empty levels that are spread over fewer than ten atoms.", "run_times": ["r²SCAN and HSE06 on the channel's crystal (8 atoms): 8 s on 16 vCPUs (Intel Xeon).", "melt, quench and vibrations of the glass with PET-MAD, 6 runs (96 atoms): 672 to 782 s each on 4 vCPUs (Intel Xeon).", "r²SCAN relaxation of the glass in the DFT code, 6 runs (96 atoms): 94 to 1,003 s each on 16 vCPUs (AMD EPYC).", "levels of the glass in the DFT code, once with HSE06 and twice with dielectric-dependent PBE0, 6 runs (96 atoms): 298 to 543 s each on 16 vCPUs (AMD EPYC, Intel Xeon).", "melt and quench of the insulator on the channel with PET-MAD, 10 runs (264 atoms): 1,046 to 1,795 s each on 16 vCPUs (AMD EPYC).", "r²SCAN relaxation of the stack in the DFT code, 10 runs (360 atoms): 270 to 713 s each on 16 vCPUs (AMD EPYC, Intel Xeon)."]}